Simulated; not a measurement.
{"material": "amorphous SiO₂/largely crystalline HfO₂ with an oxide layer of 75% Lu and 25% Ca", "family": "dipole layers between amorphous silica and largely crystalline hafnia", "design": {"dopant": "Ca", "codopant": "Lu", "share": 75}, "added_cations_1e14_per_cm2": {"Ca": 1.81, "Lu": 5.44}, "method": "Learned potentials made this structure. NEP89 quenched the two films, and PET-MAD relaxed them, and then, with every mass set to 25 u, melted the middle of the stack at 5000 K, held it at 3200 K for 4.5 ps, cooled it to 1400 K in 9 ps and then to 100 K, and relaxed it. r²SCAN at 500 eV (PAW, Γ point, dipole correction) then relaxed it for up to 12 steps, towards 0.12 eV/Å. Atoms tagged 0 stayed where the potentials put them, and those tagged 2 moved as one body. The undoped stacks' and crystalline oxides' values were calculated beforehand in the DFT code, with the same PAW files. A threshold shift is the vacuum step of a blank, which is the same stack with a layer of HfO₂, less this stack's.", "check_against_measurements": "This method missed its check: for six elements, differences between mean shifts were 0.32 V off, where 0.25 was allowed and predicting no change gives 0.44. That supports a large change's direction, and not its size. The other quantities are unchecked. No measured shift was compared for Ca. No measured shift was compared for Lu.", "limits": "There is no silicon channel, gate metal or fixed charge, and the layer was put at the interface by hand. The potentials have no explicit long-range electrostatics. PET-MAD's energies favour large dipoles more than r²SCAN's do, so it probably exaggerates differences between layers. The slab's free faces can set its gap. The melt's height is fixed by an assumed volume for each oxide, which the added thickness mostly repeats.", "note": "This is one small glass. Its step scatters from glass to glass by 0.6 to 1.2 V, depending on the layer, so only the mean of many is a prediction. A state's shares are as the DFT code divides it among the atoms, and another division would give other shares.", "zero_of_the_shifts": "The blank only adds HfO₂ to HfO₂, which should shift nothing, yet its vacuum step lies 0.26 ± 0.05 V from that of the stack with no layer, for an unknown cause. So the zero of these shifts is unsure by about that much, and those from the blank were mostly more negative than the measured ones.", "threshold_shift_of_all_cells_V": {"mean": -0.442, "standard_error": 0.078, "cells": 128, "mean_from_the_stack_with_no_layer": -0.178}, "r2SCAN": {"vacuum_step_hafnia_less_silica_eV": -0.209, "slab_gap_eV": 4.01, "highest_filled_state_shares": {"O": 0.95, "Si": 0.0, "Hf": 0.05, "Lu": 0.0, "Ca": 0.0}, "lowest_empty_state_shares": {"O": 0.65, "Si": 0.23, "Hf": 0.04, "Lu": 0.06, "Ca": 0.02}, "threshold_shift_V": -1.794, "largest_force_left_eV_per_angstrom": 0.078, "dopants": {"Ca": {"effective_coordination_number": 4.75, "oxygen_bond_angstrom": 2.374, "share_of_its_oxygens_on_Si": 0.67, "share_of_its_oxygens_on_Hf": 0.33}, "Lu": {"effective_coordination_number": 5.12, "oxygen_bond_angstrom": 2.191, "share_of_its_oxygens_on_Si": 0.67, "share_of_its_oxygens_on_Hf": 0.53}}, "Si_O_Si_bridges": 38, "oxygens_on_one_Si": 20, "O_O_bonds": 0}, "structure_from_the_learned_potentials": {"cell_angstrom": [10.5, 10.5, 30.0], "elements": "O O Si O Si Si Si O O O O Si O O O O O O O Si O Si O Si O Si Si O O Si O Si O O O O O Si O O Si O Si Si O O Si O O O O Si Si O O O Si O Si O O O O O O O O Si O Si Si O Hf O O Hf O Hf O O Hf O Hf O O O O O Hf Hf O O Hf O O O O Hf O O Hf O O O O O O O Hf Hf O O O O Hf O Hf O Hf Hf O O Hf Hf Hf O O Hf O O Hf O Hf O O O O Hf O Hf O O O O Lu O O O O Lu Ca O Ca O O O Lu Lu O Lu O O Lu", "tags": "0111000110110110100101010110110110111100010001011111101100011000100111012211111112222121122112112121121111221221212222211222112122222111221121211111111111111111111", "positions_angstrom": [[1.367, 3.552, 9.458], [0.664, 3.929, 11.979], [6.93, 4.764, 9.961], [6.654, 3.567, 12.996], [2.68, 0.043, 7.663], [1.785, 3.06, 7.962], [7.221, 2.867, 6.347], [3.332, 7.561, 15.857], [8.93, 8.327, 10.982], [1.906, 1.447, 7.895], [6.602, 8.63, 11.757], [4.552, 8.42, 15.267], [5.672, 4.278, 9.05], [6.213, 3.977, 18.624], [2.966, 4.907, 11.024], [3.459, 10.0, 9.009], [0.258, 0.9, 11.75], [0.466, 3.497, 7.036], [2.461, 7.602, 8.988], [1.596, 1.814, 15.47], [6.526, 1.433, 5.945], [9.133, 7.236, 17.99], [8.234, 2.994, 7.699], [7.672, 9.471, 10.939], [9.153, 5.465, 6.969], [5.762, 4.96, 12.883], [9.369, 0.884, 12.59], [6.089, 9.77, 7.179], [8.232, 0.313, 11.604], [4.104, 9.617, 12.458], [8.081, 5.749, 9.287], [0.081, 8.394, 11.107], [10.259, 4.262, 14.599], [5.876, 3.805, 6.56], [1.912, 0.428, 16.274], [0.767, 6.969, 10.992], [6.247, 5.524, 11.342], [1.933, 3.7, 10.972], [10.291, 7.312, 8.282], [7.688, 7.738, 7.757], [4.943, 3.433, 7.87], [8.837, 7.907, 14.046], [8.811, 6.591, 8.09], [9.366, 3.856, 6.816], [3.839, 0.305, 6.515], [3.821, 8.444, 11.18], [5.399, 0.698, 6.912], [2.556, 2.262, 11.521], [8.984, 5.046, 12.565], [6.519, 5.993, 13.876], [4.782, 9.923, 15.889], [0.125, 4.873, 13.186], [8.146, 3.615, 12.264], [5.242, 8.067, 8.969], [7.794, 3.576, 10.678], [0.187, 2.253, 16.185], [3.756, 8.474, 9.541], [8.5, 3.417, 5.427], [6.584, 8.789, 8.347], [2.587, 10.249, 12.385], [8.566, 8.62, 17.283], [1.533, 9.385, 7.366], [3.312, 3.668, 7.66], [7.314, 9.8, 9.396], [5.061, 0.346, 12.653], [0.505, 9.265, 9.759], [5.182, 1.82, 8.102], [10.044, 8.954, 14.094], [8.934, 2.399, 12.906], [1.747, 1.115, 12.354], [1.046, 8.33, 8.545], [0.37, 8.842, 12.659], [8.423, 9.64, 23.039], [4.925, 0.575, 24.566], [1.304, 5.129, 16.866], [9.965, 4.206, 16.538], [1.728, 9.378, 20.896], [6.702, 9.532, 16.962], [7.873, 9.643, 20.816], [4.962, 9.475, 20.928], [10.233, 2.869, 20.338], [10.171, 5.508, 22.757], [1.419, 4.388, 23.043], [3.173, 0.252, 22.754], [3.172, 5.499, 22.748], [0.448, 9.559, 18.215], [10.173, 0.257, 22.746], [5.745, 0.648, 18.046], [1.331, 5.3, 18.879], [6.673, 6.975, 24.139], [1.421, 0.574, 24.567], [3.091, 4.111, 18.831], [6.305, 0.246, 19.977], [1.419, 3.016, 24.517], [1.325, 4.285, 20.753], [10.191, 4.066, 18.654], [4.918, 3.017, 24.521], [4.647, 5.38, 18.911], [3.171, 2.973, 22.561], [7.89, 0.657, 16.625], [6.643, 3.289, 20.474], [8.42, 5.827, 24.573], [7.954, 3.749, 16.327], [8.48, 3.976, 20.935], [2.832, 6.696, 19.108], [2.995, 1.474, 18.888], [10.172, 8.23, 22.56], [6.672, 8.228, 22.556], [6.965, 7.86, 20.444], [10.173, 6.978, 24.145], [4.922, 5.826, 24.562], [5.181, 6.934, 20.135], [10.173, 2.981, 22.559], [7.558, 1.821, 19.459], [3.173, 6.972, 24.136], [3.172, 8.225, 22.552], [10.174, 1.724, 24.141], [6.674, 0.256, 22.749], [6.673, 1.722, 24.144], [3.218, 2.761, 20.433], [1.486, 1.613, 13.867], [8.424, 0.574, 24.567], [1.422, 9.639, 23.038], [3.173, 1.722, 24.145], [1.468, 0.24, 19.441], [4.83, 4.308, 20.861], [8.422, 8.269, 24.512], [3.385, 8.309, 20.293], [4.922, 8.267, 24.51], [8.424, 3.016, 24.514], [4.922, 4.384, 23.042], [6.673, 5.503, 22.751], [8.423, 4.391, 23.044], [6.387, 8.921, 18.816], [4.222, 8.45, 13.633], [10.278, 1.372, 18.99], [1.425, 8.268, 24.511], [4.924, 9.638, 23.038], [3.044, 9.338, 18.616], [6.92, 2.365, 17.328], [1.424, 5.826, 24.568], [1.249, 5.979, 13.523], [6.667, 2.977, 22.563], [1.455, 1.758, 20.88], [3.886, 1.11, 17.004], [0.22, 7.032, 18.35], [8.283, 6.912, 19.35], [4.298, 4.684, 13.411], [2.915, 2.731, 15.652], [6.859, 5.765, 16.016], [3.13, 5.111, 15.535], [0.337, 8.93, 15.487], [4.795, 2.212, 13.864], [6.074, 7.9, 15.745], [5.001, 5.596, 16.971], [9.463, 0.033, 13.979], [7.791, 7.074, 12.523], [1.726, 8.275, 17.155], [5.466, 2.351, 16.052], [9.986, 0.19, 16.834], [8.831, 6.07, 16.864], [5.118, 1.786, 20.597], [2.542, 6.626, 12.022]]}, "structure_after_r2SCAN": {"cell_angstrom": [10.5, 10.5, 30.0], "elements": "O O Si O Si Si Si O O O O Si O O O O O O O Si O Si O Si O Si Si O O Si O Si O O O O O Si O O Si O Si Si O O Si O O O O Si Si O O O Si O Si O O O O O O O O Si O Si Si O Hf O O Hf O Hf O O Hf O Hf O O O O O Hf Hf O O Hf O O O O Hf O O Hf O O O O O O O Hf Hf O O O O Hf O Hf O Hf Hf O O Hf Hf Hf O O Hf O O Hf O Hf O O O O Hf O Hf O O O O Lu O O O O Lu Ca O Ca O O O Lu Lu O Lu O O Lu", "tags": "0111000110110110100101010110110110111100010001011111101100011000100111012211111112222121122112112121121111221221212222211222112122222111221121211111111111111111111", "positions_angstrom": [[1.367, 3.552, 9.458], [0.645, 3.964, 11.93], [6.927, 4.771, 9.955], [6.612, 3.578, 12.946], [2.68, 0.043, 7.663], [1.785, 3.06, 7.962], [7.221, 2.867, 6.347], [3.153, 7.584, 15.76], [8.918, 8.311, 10.956], [1.906, 1.447, 7.895], [6.566, 8.612, 11.705], [4.395, 8.423, 15.214], [5.672, 4.278, 9.05], [5.997, 4.005, 18.451], [2.956, 4.954, 10.984], [3.459, 10.0, 9.009], [0.23, 0.928, 11.676], [0.466, 3.497, 7.036], [2.461, 7.602, 8.988], [1.398, 1.95, 15.403], [6.526, 1.433, 5.945], [8.876, 7.261, 17.937], [8.234, 2.994, 7.699], [7.663, 9.458, 10.936], [9.153, 5.465, 6.969], [5.72, 4.969, 12.844], [9.367, 0.902, 12.565], [6.089, 9.77, 7.179], [8.217, 0.286, 11.626], [4.051, 9.652, 12.444], [8.081, 5.749, 9.287], [0.065, 8.38, 11.091], [10.163, 4.323, 14.516], [5.876, 3.805, 6.56], [1.695, 0.552, 16.174], [0.761, 6.959, 10.989], [6.221, 5.531, 11.309], [1.934, 3.74, 10.958], [10.291, 7.312, 8.282], [7.688, 7.738, 7.757], [4.943, 3.433, 7.87], [8.804, 7.959, 13.962], [8.811, 6.591, 8.09], [9.366, 3.856, 6.816], [3.839, 0.305, 6.515], [3.769, 8.498, 11.164], [5.399, 0.698, 6.912], [2.558, 2.307, 11.515], [8.948, 5.068, 12.473], [6.472, 5.98, 13.854], [4.61, 9.942, 15.774], [0.083, 4.908, 13.119], [8.113, 3.623, 12.233], [5.242, 8.067, 8.969], [7.766, 3.56, 10.647], [-0.026, 2.354, 16.09], [3.756, 8.474, 9.541], [8.5, 3.417, 5.427], [6.584, 8.789, 8.347], [2.552, 10.327, 12.432], [8.383, 8.663, 17.225], [1.533, 9.385, 7.366], [3.312, 3.668, 7.66], [7.314, 9.8, 9.396], [5.05, 0.345, 12.609], [0.505, 9.265, 9.759], [5.182, 1.82, 8.102], [10.04, 8.962, 14.05], [8.907, 2.412, 12.871], [1.693, 1.178, 12.329], [1.046, 8.33, 8.545], [0.377, 8.856, 12.622], [8.206, 9.652, 22.884], [4.708, 0.587, 24.411], [1.063, 5.347, 16.794], [9.772, 4.301, 16.444], [1.525, 9.402, 20.743], [6.545, 9.577, 16.846], [7.664, 9.656, 20.67], [4.778, 9.484, 20.778], [9.999, 2.83, 20.189], [9.953, 5.519, 22.603], [1.201, 4.4, 22.888], [2.956, 0.264, 22.6], [2.954, 5.511, 22.593], [0.314, 9.522, 18.069], [9.956, 0.269, 22.592], [5.577, 0.704, 17.905], [1.069, 5.327, 18.846], [6.455, 6.987, 23.985], [1.203, 0.586, 24.412], [2.827, 4.135, 18.724], [6.12, 0.29, 19.845], [1.201, 3.028, 24.362], [1.066, 4.294, 20.651], [10.004, 4.032, 18.51], [4.7, 3.029, 24.366], [4.388, 5.385, 18.787], [2.953, 2.985, 22.406], [7.726, 0.689, 16.474], [6.445, 3.334, 20.316], [8.202, 5.839, 24.418], [7.78, 3.794, 16.195], [8.276, 4.004, 20.782], [2.571, 6.729, 18.971], [2.85, 1.477, 18.765], [9.954, 8.242, 22.405], [6.454, 8.24, 22.402], [6.677, 7.901, 20.315], [9.955, 6.989, 23.99], [4.705, 5.838, 24.407], [4.915, 6.954, 19.985], [9.956, 2.993, 22.404], [7.39, 1.862, 19.335], [2.956, 6.984, 23.981], [2.955, 8.237, 22.397], [9.956, 1.736, 23.986], [6.456, 0.268, 22.594], [6.456, 1.734, 23.99], [3.013, 2.765, 20.295], [1.345, 1.751, 13.79], [8.206, 0.586, 24.412], [1.205, 9.651, 22.884], [2.955, 1.734, 23.99], [1.298, 0.238, 19.275], [4.614, 4.332, 20.703], [8.204, 8.281, 24.358], [3.185, 8.332, 20.159], [4.704, 8.279, 24.355], [8.207, 3.028, 24.36], [4.704, 4.396, 22.887], [6.456, 5.515, 22.596], [8.205, 4.403, 22.89], [6.161, 8.976, 18.677], [4.124, 8.435, 13.567], [10.084, 1.343, 18.809], [1.207, 8.279, 24.356], [4.706, 9.65, 22.884], [2.884, 9.341, 18.477], [6.752, 2.379, 17.173], [1.207, 5.838, 24.414], [1.24, 5.976, 13.495], [6.45, 2.989, 22.409], [1.241, 1.771, 20.706], [3.699, 1.127, 16.869], [-0.088, 7.034, 18.438], [7.912, 6.877, 19.199], [4.24, 4.72, 13.339], [2.715, 2.859, 15.612], [6.628, 5.752, 16.017], [2.877, 5.181, 15.438], [0.295, 8.864, 15.441], [4.67, 2.251, 13.748], [5.906, 7.897, 15.689], [4.713, 5.606, 16.856], [9.504, 0.061, 13.96], [7.742, 7.072, 12.512], [1.532, 8.102, 17.15], [5.297, 2.362, 15.899], [9.852, 0.216, 16.732], [8.634, 6.128, 16.765], [4.93, 1.819, 20.457], [2.56, 6.656, 12.041]]}, "run_times": ["melt and quench of 2 cells with the learned potential PET-MAD, 64 runs (163 atoms): 2,431 to 6,362 s each on 4 vCPUs (AMD EPYC, Intel Xeon).", "r²SCAN relaxation, 128 runs (163 atoms): 152 to 1,458 s each on 16 vCPUs (AMD EPYC, Intel Xeon).", "HSE06 single point, 4 runs (163 atoms): 861 to 1,273 s each on 16 vCPUs (AMD EPYC, Intel Xeon)."]}